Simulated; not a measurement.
{"formula": "Sr2FeO4", "space_group": "I4/mmm", "property": "plasma frequency and Fermi velocity", "method": {"name": "r²SCAN+U (U = 2.5 eV on Fe)", "program": "The DFT code and BoltzTraP2 26.3.1", "known_error": "In our tests on 28 metals, its plasma frequencies missed the measured ones by 13% in the median and were mostly too high, most of all in the magnets Fe and FeSn, at 1.7 and 2.6 times the measured."}, "notes": ["BoltzTraP2 interpolated the bands from 525 irreducible k-points. The sums over the Fermi surface are at 300 K, without spin–orbit coupling. The plasma frequency is Drude's, unscreened. All electrons are taken to have one mean free path λ, which isn't calculated. Correlations that make electrons heavier are left out.", "These figures depend on the U, and this method can leave a real Mott insulator metallic.", "These are the figures of the magnetic order that is given, and can change much with that order.", "The remaining notes are on the crystal's structure and ground state.", "r²SCAN+U can choose the wrong magnetic order, or give one to a crystal that really has none."], "caution": "The crystal's structure or ground state is in some doubt; see the notes after the results.", "values": {"plasma_frequency_eV": 2.44, "rms_fermi_velocity_1e5_m_per_s": 5.86, "resistivity_times_mean_free_path_1e-16_ohm_m2": 49.3, "lowest_plasma_frequency_eV": 0.74, "highest_plasma_frequency_eV": 2.94, "resistivity_times_mean_free_path_along_best_axis_1e-16_ohm_m2": 34.1, "resistivity_times_mean_free_path_along_worst_axis_1e-16_ohm_m2": 434, "spin_polarisation_of_current_percent": 100}, "structure": {"cell": {"a": 3.855, "c": 12.431}, "sites": [["Sr", "4e", 0, 0, 0.3571], ["Fe", "2a", 0, 0, 0], ["O", "4c", 0, 0.5, 0], ["O", "4e", 0, 0, 0.1569]], "relaxed_in": "r²SCAN+U (U = 2.5 eV on Fe)", "starting_structure": "a calculated one from the Materials Project"}, "ground_state": {"method": "r²SCAN+U", "program": "dft", "energy_above_hull_meV_per_atom": 0, "magnetic_order": "ferromagnetic", "kind_of_order_is_decided_in_this_method": false}, "notes_on_the_results": {"notes": ["The plasma frequency is 2.94 eV in the ab plane and 0.74 along c, with a root mean square of 2.44.", "The resistivity times λ is 34.1 × 10⁻¹⁶ Ω m² in the ab plane and 434 along c, with a harmonic mean of 49.3.", "The mean plasma frequency is 2.44 eV for the majority spin and 0.00 eV for the minority spin, which add in squares. In these sums the two spins have 0.09 and 0.00 states per eV and atom. With one relaxation time, the current's spin polarisation is 100%, in favour of the majority spin.", "The remaining notes are on the crystal's structure and ground state.", "The magnetic order is undecided, since the lowest states are too close to rank with confidence.", "The Fe ions lie on a symmetry axis and, by a rough count from the net moment, may have their d level partly filled, and no run started from a Jahn–Teller distortion that alternates from ion to ion. So r²SCAN+U could have missed a gap that needs such a distortion, or an order of the orbitals or charges.", "The crystal comes out as a metal with its U, which suits insulators: a U favours moments, and an order of charges or orbitals that would open a gap can be missed."]}, "run_times": {"this_property": ["r²SCAN+U single point with band energies, 5 runs (7 atoms, 1,600 k-points, spin-polarised): from 8 s (bands at 87 k-points) to 28 s (bands at 320 k-points) on 16 vCPUs, summing to 95 s.", "BoltzTraP2, band interpolation and Boltzmann transport, 3 runs (7 atoms, 2 bands): from 2 s (87 irreducible k-points) to 3 s (525 irreducible k-points) on 4 vCPUs (AMD EPYC), summing to 7 s.", "Together these used 26 vCPU-minutes."]}}